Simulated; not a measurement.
{"formula": "GaV4Se8", "space_group": "F-43m", "property": "relaxed structure and ground state", "method": {"name": "PBE", "program": "dft", "in_general": "The crystal is relaxed with density functional theory in a plane-wave PAW code, using PBE, a GGA functional, with spin. DFT starts from a learned potential's guess (PET-MAD or PET-OMat) where that lies near the starting structure, and from the starting structure too where the guess goes far. A few collinear magnetic orders are tried wherever a moment survives, and the relaxation keeps the starting symmetry unless such an order lowers it. All this is at 0 K, for perfectly ordered crystals, without zero-point energy, spin–orbit coupling, a Hubbard U or long-range dispersion forces.", "caveats": ["The ground state's runs didn't search the filling of the open d or f shell, so a state of lower energy, perhaps with a gap, may have been missed."]}, "notes": ["The V ions lie on a symmetry axis with their d level partly filled, and no run started from a Jahn–Teller distortion that alternates from ion to ion. So PBE could have missed a gap that needs such a distortion, or an order of the orbitals or charges."], "structure": {"cell": {"a": 10.236}, "sites": [["Ga", "4a", 0, 0, 0], ["V", "16e", 0.3963, 0.3963, 0.3963], ["Se", "16e", 0.1377, 0.1377, 0.1377], ["Se", "16e", 0.6311, 0.6311, 0.6311]], "relaxed_in": "PBE", "starting_structure": "a measured one from the Crystallography Open Database", "before_relaxation": {"space_group": "F-43m", "cell": {"a": 10.135}, "sites": [["Ga", "4a", 0, 0, 0], ["V", "16e", 0.3966, 0.3966, 0.3966], ["Se", "16e", 0.1363, 0.1363, 0.1363], ["Se", "16e", 0.6322, 0.6322, 0.6322]]}}, "values": {"volume_Å3_per_atom": 20.63, "density_g_per_cm3": 5.61, "formation_energy_eV_per_atom": -0.737, "band_gap_eV": 0.0, "magnetic_order": "ferromagnetic", "net_spin_moment_μB_per_formula_unit": 5.0, "largest_atomic_spin_moment_μB": 1.17}, "measured": ["Measured at an unlisted temperature: a = 10.135 Å (Haeuseler et al., International Journal of Inorganic Materials 3, 409, 2001; COD 1526225). The relaxed volume is 3.0% larger. In the measured cell, the relaxed fractional coordinates put every atom within 0.03 Å of its measured place."], "notes_on_the_results": {"notes": ["Relaxed GaV₄Se₈: space group F-43m, 13 atoms in the primitive cell, 20.63 Å³ per atom, 5.61 g/cm³", "Neighbours: Ga has 4 Se at 2.44 Å [GaSe₄ tetrahedron]. V has 6 Se (3 at 2.44 and 3 at 2.69 Å) and 3 V at 3.00 Å [VSe₆ octahedron, uneven bonds, angles 74 to 102°]. Se1 has 1 Ga at 2.44 Å and 3 V at 2.69 Å. Se2 has 3 V at 2.44 Å.", "Formation energy: −0.737 eV per atom, from α-Ga (space group Cmce), bcc V (space group Im-3m) and trigonal Se (space group P3_121).", "Magnetism: ferromagnetic, with a net moment of 5.00 μB per formula unit (μ₀M = 0.217 T). The moments within atomic spheres, whose radii are about 0.4 of each atom's shortest bond and so grow with it, are V 1.17, Se1 −0.05, Se2 −0.07 μB.", "This is the lowest state found from six collinear starts. On the structure relaxed from parallel spins, rougher runs with fewer k-points give the states these energies in meV per V, by the share of V–V pairs that are opposed: parallel, 0; none at 3.00 Å, 2/3 at 4.23 Å and 2/3 at 6.30 Å, +12.4; 2/3 at 3.00 Å, none at 4.23 Å and 2/3 at 6.30 Å (0.9 μB on V), +63; 2/3 at 3.00 Å, 2/3 at 4.23 Å and 2/3 at 6.30 Å (0.8 μB on V), +66. With the full k-points, and relaxed only where that promised a gain, the best other state lies 12.2 meV per V higher. The list leaves out further states, from +67 up.", "Band gap (PBE): none, as the valence and conduction bands overlap, by at least 0.10 eV. The density of states at the Fermi level, averaged over about 0.1 eV, is 0.14 per eV per atom. Its spin polarisation is 100%, in favour of the minority spin. It is a half-metal: the majority spin has a gap of 0.78 eV, with the Fermi level 0.31 eV above the gap's lower edge."]}, "run_times": {"this_calculation": ["PBE single point, 9 runs: from 9 s (13 atoms, 5×5×5 k-mesh, light settings) to 46 s (26 atoms, 64 k-points, spin-polarised, light settings) on 4 vCPUs (AMD EPYC), summing to 3.2 min.", "PBE single point, 2 runs (26 atoms, spin-polarised): 13 s (64 k-points, light settings) and 65 s (216 k-points) on 16 vCPUs (AMD EPYC).", "PBE relaxation (13 atoms, 6×6×6 k-mesh, spin-polarised, 5 steps): 16 s on 16 vCPUs (AMD EPYC).", "PBE relaxation (13 atoms, 5×5×5 k-mesh, 5 steps): 12 s on 4 vCPUs (AMD EPYC).", "PBE single point (13 atoms, 5×5×5 k-mesh, spin-polarised, light settings): 36 s on 4 vCPUs (AMD EPYC).", "PBE single point with band energies, 2 runs (13 atoms, 432 k-points, spin-polarised): 19 s (bands at 47 k-points) and 42 s (bands at 108 k-points) on 16 vCPUs (AMD EPYC).", "PBE single point with band energies, 3 runs (13 atoms, 432 k-points, spin-polarised): from 28 s (bands at 3 k-points) to 38 s (bands at 15 k-points) on 4 vCPUs (AMD EPYC), summing to 1.7 min.", "Together these used 64 vCPU-minutes."]}}